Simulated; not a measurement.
{"formula": "NaBeCl3", "space_group": "P-1", "property": "relaxed structure and formation energy", "method": {"name": "r²SCAN+rVV10", "program": "dft"}, "notes": ["A learned potential took the relaxation's first steps, and DFT finished it. No distortion of lower symmetry was looked for, except any that an order of spins or orbitals brings, so the crystal may be unstable against one.", "The hull is built from a list of measured and predicted phases of these elements, in the same method. Most of those were relaxed by a learned potential and then loosely by DFT, which in a few left the potential's cell as it was.", "A label such as Cl1 counts that element's sites, in the structure's order.", "The formation energy is relative to bcc Na, hcp Be and Cl₂ molecules.", "Our list of phases has no other structure of this formula, so none was compared.", "The gap of a halide in r²SCAN+rVV10 is typically 25 to 35% too narrow, by our tests."], "structure": {"cell": {"a": 6.581, "b": 6.63, "c": 6.907, "alpha": 67.94, "beta": 61.09, "gamma": 61.88}, "sites": [["Na", "2i", 0.0595, 0.246, 0.2456], ["Be", "2i", 0.2933, 0.1421, 0.6409], ["Cl", "2i", 0.048, 0.8187, 0.3016], ["Cl", "2i", 0.3091, 0.3312, 0.7925], ["Cl", "2i", 0.4912, 0.2064, 0.2926]], "relaxed_in": "r²SCAN+rVV10", "before_relaxation": {"source": "a calculated one from the Alexandria database", "space_group": "P-1", "cell": {"a": 6.885, "b": 6.904, "c": 7.089, "alpha": 70.04, "beta": 62.56, "gamma": 60.7}, "sites": [["Na", "2i", 0.0564, 0.2427, 0.2448], ["Be", "2i", 0.2937, 0.1354, 0.6392], ["Cl", "2i", 0.0281, 0.8334, 0.3132], ["Cl", "2i", 0.2882, 0.3236, 0.8016], ["Cl", "2i", 0.4785, 0.1994, 0.3086]]}}, "values": {"formation_energy_eV_per_atom": -1.866, "energy_above_hull_meV_per_atom": 26, "cohesive_energy_eV_per_atom": 3.66, "band_gap_eV": 6.31, "gap_is_direct": false, "least_direct_gap_eV": 6.38, "density_g_per_cm3": 2.01, "volume_Å3_per_atom": 22.84, "magnetic_order": "none", "dimensions_of_bonding": 3, "is_polar": false, "nearest_neighbours_Å": {"Be–Cl": 1.97, "Na–Cl": 2.72}, "neighbours": {"Na": "5 Cl at 2.72 to 2.89 Å [distorted NaCl₅ trigonal bipyramid]", "Be": "4 Cl at 1.97 to 2.10 Å [BeCl₄ tetrahedron, angles 98 to 115°]", "Cl1": "1 Be at 1.98 Å and 2 Na at 2.74 and 2.76 Å", "Cl2": "1 Be at 1.97 Å and 2 Na at 2.72 and 2.73 Å", "Cl3": "2 Be at 2.08 and 2.10 Å (82° apart) and 1 Na at 2.89 Å"}, "shortest_distances_of_other_pairs_Å": {"Be–Be": 2.75, "Na–Be": 3.46, "Na–Na": 3.84}, "lowest_mixture_of_other_formulas": [{"formula": "Na2BeCl4", "space_group": "Pnma", "share_of_atoms": 0.7, "formation_energy_eV_per_atom": -1.972, "structure_is_from": "the Materials Project"}, {"formula": "BeCl2", "space_group": "I4_1/acd", "share_of_atoms": 0.3, "formation_energy_eV_per_atom": -1.707, "structure_is_from": "the Materials Project"}], "energy_above_that_mixture_meV_per_atom": 26}, "notes_on_the_results": {"notes": ["Through its 5 Cl, Na shares edges with 2 Na and 1 Be, and corners with 4 Be. Through its 4 Cl, Be shares edges with 1 Na and 1 Be, and corners with 4 Na.", "The relaxed crystal is itself among the listed phases, one from Alexandria.", "No moments survive from a start with parallel spins.", "The band gap is indirect, from a point near k = (0, −0.35, 0.33) to Γ. The least direct gap lies at Γ. Here k is in the reciprocal axes of the conventional cell."], "on_the_method": {"known_error": "On compounds with a large volume per atom in our tests, it missed measured formation enthalpies by 0.06 eV per atom and volumes by 1.7% on average. Its competing phases and elements may have used any of our builds. Put on one zero, their energies agreed within 0.13 meV per atom in nine of ten, but about one magnetic run in fifty ended in another state."}}, "run_times": {"relaxation_and_ground_state": ["The learned potential PET-MAD, first guess at the structure, which DFT may not use (10 atoms): 16 s on 4 vCPUs (Intel Xeon).", "r²SCAN+rVV10 single point, 2 runs (10 atoms): 6 s (48 k-points, spin-polarised) and 14 s (210 k-points) on 16 vCPUs (Intel Xeon).", "r²SCAN+rVV10 relaxation (10 atoms, 48 k-points, 7 steps): 23 s on 16 vCPUs (Intel Xeon).", "r²SCAN+rVV10 single point with band energies (10 atoms, 48 k-points, bands at 176 k-points): 11 s on 16 vCPUs (Intel Xeon).", "r²SCAN+rVV10 single point with band energies (10 atoms, 48 k-points, bands at 22 k-points): 16 s on 4 vCPUs (Intel Xeon).", "Together these used 17 vCPU-minutes."]}}